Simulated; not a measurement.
{"formula": "Gd2RuB6", "space_group": "Pbam", "property": "relaxed structure and formation energy", "method": {"name": "r²SCAN", "program": "dft", "known_error": "On alloys and other crystals with few anions or none in our tests, it missed measured formation enthalpies by 0.05 eV per atom and volumes by 1.5% on average. Its competing phases and elements may have used any of our builds. Put on one zero, their energies agreed within 0.13 meV per atom in nine of ten, but about one magnetic run in fifty ended in another state."}, "notes": ["A learned potential took the relaxation's first steps, and DFT finished it. No distortion of lower symmetry was looked for, except any that an order of spins or orbitals brings, so the crystal may be unstable against one.", "The hull is built from a list of measured and predicted phases of these elements, in the same method. Most of those were relaxed by a learned potential and then loosely by DFT, which in a few left the potential's cell as it was.", "In our tests the cohesive energies of 22 transition metals missed by 0.4 eV per atom on average, and a compound carries its elements' errors in proportion.", "The states at the Fermi level are averaged over about 0.1 eV.", "A label such as Gd1 counts that element's sites, in the structure's order.", "The formation energy is relative to ferromagnetic hcp Gd, hcp Ru and α-rhombohedral B.", "Our list of phases has no other structure of this formula, so none was compared.", "r²SCAN can choose the wrong magnetic order in a metal."], "caution": "Some of these results are doubtful; see the notes after them.", "structure": {"cell": {"a": 9.217, "b": 11.56, "c": 3.696}, "sites": [["Gd", "4g", 0.0556, 0.1265, 0], ["Gd", "4g", 0.1755, 0.4133, 0], ["Ru", "4g", 0.1383, 0.6786, 0], ["B", "4h", 0.014, 0.287, 0.5], ["B", "4h", 0.0543, 0.5681, 0.5], ["B", "4h", 0.1152, 0.9681, 0.5], ["B", "4h", 0.1334, 0.8135, 0.5], ["B", "4h", 0.21, 0.232, 0.5], ["B", "4h", 0.2464, 0.5801, 0.5]], "relaxed_in": "r²SCAN", "before_relaxation": {"source": "a calculated one from the Open Quantum Materials Database", "space_group": "Pbam", "cell": {"a": 9.204, "b": 11.566, "c": 3.698}, "sites": [["Gd", "4g", 0.0561, 0.1274, 0], ["Gd", "4g", 0.1763, 0.4137, 0], ["Ru", "4g", 0.1378, 0.6786, 0], ["B", "4h", 0.0151, 0.2872, 0.5], ["B", "4h", 0.054, 0.5677, 0.5], ["B", "4h", 0.1123, 0.969, 0.5], ["B", "4h", 0.1325, 0.8141, 0.5], ["B", "4h", 0.2101, 0.2329, 0.5], ["B", "4h", 0.2469, 0.5803, 0.5]]}}, "values": {"formation_energy_eV_per_atom": -0.661, "energy_above_hull_meV_per_atom": 0, "cohesive_energy_eV_per_atom": 6.38, "band_gap_eV": 0.0, "states_at_fermi_level_per_eV_per_atom": 0.07, "unenhanced_sommerfeld_coefficient_mJ_per_K2_per_mol_of_atoms": 0.15, "density_g_per_cm3": 8.1, "volume_Å3_per_atom": 10.94, "magnetic_order": "ferromagnetic", "kind_of_order_is_decided_in_this_method": false, "net_moment_μB_per_formula_unit": 14.04, "dimensions_of_bonding": 3, "is_polar": false, "nearest_neighbours_Å": {"B–B": 1.72, "Ru–B": 2.35, "Gd–B": 2.63}, "neighbours": {"Gd1": "12 B (4 at 2.63, 4 at 2.65 and 4 at 2.66 Å), 2 Ru at 2.88 Å and 6 Gd (1 at 3.10 and 5 at 3.49 to 3.70 Å)", "Gd2": "14 B at 2.75 to 2.82 Å, 3 Ru (1 at 3.08, 1 at 3.09 and 1 at 3.21 Å) and 6 Gd at 3.49 to 3.81 Å", "Ru": "10 B at 2.35 to 2.42 Å and 5 Gd at 2.88 to 3.21 Å", "B1, B2 and B5": "3 B at 1.72 to 1.91 Å, 2 Ru at 2.35 to 2.40 Å and 4 Gd at 2.63 to 2.82 Å", "B3": "2 B at 1.79 and 1.82 Å (130° apart) and 6 Gd (4 at 2.66 and 2 at 2.75 Å)", "B4": "3 B (1 at 1.72 and 2 at 1.79 Å), 2 Ru at 2.42 Å and 4 Gd (2 at 2.63 and 2 at 2.80 Å)", "B6": "3 B (1 at 1.78, 1 at 1.80 and 1 at 1.82 Å), 2 Ru at 2.39 Å and 4 Gd (2 at 2.65 and 2 at 2.75 Å)"}, "shortest_distances_of_other_pairs_Å": {"Ru–Ru": 3.7}, "lowest_mixture_of_other_formulas": [{"formula": "GdRuB4", "space_group": "Pbam", "share_of_atoms": 0.476, "formation_energy_eV_per_atom": -0.647, "structure_is_from": "the Materials Project"}, {"formula": "Gd2B5", "space_group": "P2_1/c", "share_of_atoms": 0.444, "formation_energy_eV_per_atom": -0.624, "structure_is_from": "the Materials Project"}, {"formula": "GdRu2B2", "space_group": "Fddd", "share_of_atoms": 0.079, "formation_energy_eV_per_atom": -0.588, "structure_is_from": "the Materials Project"}], "energy_above_that_mixture_meV_per_atom": -29}, "notes_on_the_results": {"notes": ["The relaxed crystal is itself among the listed phases, one built by analogy with a form of Tb₂RuB₆.", "The magnetic order is undecided, since the lowest states are too close to rank with confidence."]}, "run_times": {"relaxation_and_ground_state": ["The learned potential PET-OMat, first guess at the structure, which DFT may not use (36 atoms): 9 s on 4 vCPUs (AMD EPYC).", "r²SCAN single point (36 atoms, 24 k-points, spin-polarised): 33 s on 4 vCPUs (AMD EPYC).", "r²SCAN single point, 56 runs (spin-polarised): from 24 s (36 atoms, 144 k-points, light settings) to 97 s (36 atoms, 216 k-points) on 16 vCPUs (AMD EPYC), summing to 43 min.", "r²SCAN relaxation (36 atoms, 108 k-points, spin-polarised, 7 steps): 59 s on 16 vCPUs (AMD EPYC).", "r²SCAN single point with band energies (36 atoms, 216 k-points, bands at 132 k-points, spin-polarised): 80 s on 16 vCPUs (AMD EPYC).", "Together these used 12 vCPU-hours."]}}